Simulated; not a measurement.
{"formula": "Pd2MnSb", "space_group": "Fm-3m", "property": "magnetocrystalline anisotropy and orbital moments", "method": {"name": "r²SCAN with spin–orbit coupling, by second variation with a local stand-in for r²SCAN's exchange–correlation kernel in the spins' response", "program": "dft", "known_error": "We haven't tested its orbital moments against measurements."}, "notes": ["These values belong to the calculated collinear order, which may well not be the real one, and another order would have others.", "Orbital moments are means over a site's atoms, within atomic spheres, in second variation, and positive where parallel to the atom's spin.", "The finest k-mesh has 512 points, with 49 empty bands and a smearing of 0.1 eV.", "The remaining notes are on the crystal's structure and ground state.", "r²SCAN can give a metal moments that are too large, or that the real one lacks, and can choose the wrong order."], "structure": {"cell": {"a": 6.439}, "sites": [["Pd", "8c", 0.25, 0.25, 0.25], ["Mn", "4a", 0, 0, 0], ["Sb", "4b", 0.5, 0.5, 0.5]], "relaxed_in": "r²SCAN", "starting_structure": "a measured one from the Crystallography Open Database"}, "values": {"anisotropy_constant_MJ_per_m3": null, "spin_magnetisation_T": 0.79, "orbital_moments_μB": {"spins along a": {"Pd": 0.005, "Mn": 0.008}}}, "measured": ["Measured: saturation moment per atom 1.1 μB (L2_1 Heusler).", "Measured: saturation moment per atom 1.1 μB (powder)."], "ground_state": {"method": "r²SCAN", "program": "dft", "energy_above_hull_meV_per_atom": 40, "magnetic_order": "ferromagnetic"}, "notes_on_the_results": {"notes": ["Spin–orbit coupling is added to the collinear state by second variation. In r²SCAN the spin moments within atomic spheres are Pd 0.08, Mn 4.27 μB.", "The crystal and its order are cubic, so to second order in the coupling no direction is favoured. The fourth-order constant that is left isn't calculated. In a metal it is usually some hundredths of a MJ/m³, but can be much more where an atom has a large orbital moment."]}, "run_times": {"this_property": ["r²SCAN single point with force-theorem magnetic anisotropy (4 atoms, 8×8×8 k-mesh, spin-polarised): 16 s on 4 vCPUs (AMD EPYC)."]}}